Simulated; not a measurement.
{"material": "amorphous Ge₃₇Te₃₀S₁₉Se₁₄", "nominal_atomic_percent": {"Ge": 37.0, "S": 19.0, "Se": 14.0, "Te": 30.0}, "how_its_cells_were_made": "A learned potential (a NEP) cooled 6 melts of about 100 atoms (starting temperature 1200 K) at 0.7 K/ps, under 0.3 GPa, and another, PET-MAD, annealed them. VASP, in r²SCAN+rVV10 without spin, then relaxed each glass's atoms and volume at 0 K. The melts were cooled under a load, which was chosen to bring six trial glasses near their measured densities. So fast a quench leaves more disorder than a real glass has, and the composition may really crystallise or unmix.", "cell": "Number 4 of 6. One cell's values scatter about the glass's.", "atoms_in_the_cell": {"Ge": 37, "S": 19, "Se": 14, "Te": 30}, "structure": {"method": "A learned potential's quench, last relaxed in r²SCAN+rVV10 by our DFT code.", "cubic_cell_side_angstrom": 14.397, "positions_angstrom": {"Ge": [[10.3, 1.53, 8.27], [8.5, 10.78, 3.38], [7.26, 5.27, 9.41], [8.26, 5.86, 6.47], [7.44, 1.05, 14.21], [13.92, 14.27, 0.07], [5.15, 6.31, 4.97], [13.39, 12.29, 3.26], [13.66, 0.53, 10.1], [4.71, 7.62, 8.05], [9.14, 2.58, 5.35], [3.49, 0.82, 8.15], [10.67, 12.78, 9.66], [0.53, 6.83, 13.71], [2.31, 12.88, 4.79], [9.12, 3.95, 12.7], [1.25, 1.66, 9.01], [3.48, 4.23, 8.93], [13.43, 13.41, 12.1], [10.7, 2.7, 1.48], [6.82, 9.31, 6.21], [2.92, 0.59, 0.94], [13.8, 9.3, 12.28], [11.17, 9.21, 9.99], [3.08, 5.4, 1.82], [14.3, 3.36, 1.0], [9.44, 12.6, 1.86], [0.11, 7.03, 4.38], [8.58, 6.9, 10.89], [2.47, 11.79, 1.39], [11.47, 8.98, 4.28], [3.57, 11.09, 7.94], [0.47, 4.6, 6.97], [12.95, 7.67, 7.39], [6.88, 2.87, 4.16], [5.38, 3.63, 13.74], [6.42, 10.31, 0.65]], "S": [[7.27, 7.54, 4.87], [1.18, 12.58, 14.16], [12.74, 2.41, 2.38], [0.4, 2.35, 7.01], [6.36, 4.47, 5.95], [9.8, 10.78, 9.14], [12.87, 7.77, 3.05], [2.61, 5.3, 7.13], [0.05, 7.26, 11.55], [7.71, 3.54, 0.01], [6.33, 10.52, 2.86], [3.89, 13.23, 2.23], [13.16, 9.27, 8.95], [1.82, 3.49, 10.22], [6.85, 8.71, 8.34], [4.9, 2.57, 8.5], [0.33, 8.3, 6.19], [14.09, 4.91, 4.88], [10.22, 7.3, 9.38]], "Se": [[8.88, 14.2, 9.1], [10.83, 7.92, 6.3], [4.81, 5.85, 10.15], [0.16, 9.04, 0.12], [13.22, 5.52, 8.4], [11.07, 13.12, 11.96], [8.43, 11.02, 5.75], [10.2, 4.78, 4.85], [9.91, 6.13, 12.76], [11.42, 9.38, 12.33], [9.71, 8.84, 2.67], [8.01, 3.29, 10.75], [8.64, 3.09, 7.66], [13.43, 5.54, 0.69]], "Te": [[3.44, 0.05, 12.49], [11.96, 2.52, 10.07], [11.88, 11.93, 1.11], [1.98, 3.18, 2.64], [3.55, 1.03, 5.5], [3.3, 9.24, 9.71], [11.99, 11.33, 5.21], [12.75, 13.36, 8.21], [6.22, 0.43, 5.28], [4.37, 11.95, 11.64], [7.28, 8.0, 14.24], [0.98, 10.59, 3.19], [5.73, 1.54, 11.87], [2.9, 5.82, 13.65], [9.12, 0.74, 2.57], [7.66, 9.2, 11.74], [4.36, 10.04, 5.69], [7.94, 12.22, 14.09], [3.91, 10.18, 14.21], [1.37, 12.19, 7.3], [0.62, 2.15, 13.24], [11.07, 2.36, 13.32], [5.08, 13.13, 8.95], [9.49, 4.9, 2.4], [2.34, 7.51, 3.15], [0.32, 11.36, 10.98], [11.14, 0.96, 5.91], [5.58, 5.67, 2.31], [0.16, 0.04, 4.09], [5.31, 1.82, 1.36]]}}, "density": {"method": "The volume that VASP's r²SCAN+rVV10 gave after the learned potential's quench.", "known_error": "It was about 4% under the measured density in 32 chalcogenide glasses and films.", "g_per_cm3": 4.58}, "thermal_conductivity": {"method": "Calculated by the harmonic theory of Allen and Feldman, in r²SCAN+rVV10 without spin, by our plane-wave PAW DFT code. That relaxed the cell's atoms again at its volume, to 0.003 eV/Å, and found its force constants by perturbation theory, at 300 eV and Γ. They were interpolated to 4×4×4 wavevectors, with the long-ranged forces of the Born charges. A mode's diffusivity sums its couplings to the others by the heat flux, and we gave that sum's delta function a Gaussian's standard deviation of 0.42 meV, which is four spacings of the lower half of the modes. The modes have Bose–Einstein statistics, and the structure is frozen at every temperature. Anharmonicity, the long free paths of sound waves, any electrons' heat and a film's interfaces are left out.", "known_error": "It usually reads low, and it failed its check on changes. For about 35 chalcogenide glasses and films at room temperature, it gave a median of about 0.75 of the measured value, and 0.6 to 1.15 for eight in ten. Most bulk selenides read about 0.7, as did Ge₂Sb₂Te₅, the best-measured film, while one laboratory's films and two Te-rich glasses mostly read high. It followed the changes among bulk Ge–Ga–Se glasses, but among like tellurides it did worse than assuming none. Other temperatures are unchecked, and many such glasses soften or crystallise below 600 K.", "at_300_k_w_per_m_k": 0.164, "along_x_y_and_z_at_300_k_w_per_m_k": [0.155, 0.189, 0.147], "by_temperature_w_per_m_k": {"100 K": 0.147, "150 K": 0.156, "200 K": 0.16, "250 K": 0.162, "300 K": 0.164, "400 K": 0.165, "500 K": 0.166, "600 K": 0.166}}, "dielectric_response": {"method": "Perturbation theory in r²SCAN+rVV10 by our DFT code, on one shifted k-point, with the ions' part from the harmonic modes at Γ. One soft mode can dominate that part in a cell.", "known_error": "These weren't checked against measurements, and defect levels in a quenched cell's gap can inflate them. In 99 chalcogenide cells the electronic constant was a median 6% above that of a method in VASP, and the static one 9%. In this cell, the program warned that the k-points may be too few for this response.", "electronic_dielectric_constant": 10.4, "static_dielectric_constant": 16.2, "mean_born_charges_e": {"Ge": 2.36, "S": -1.93, "Se": -1.61, "Te": -0.94}}, "run_times": ["r²SCAN+rVV10 relaxation, perturbation theory with a field and Allen–Feldman sums in our DFT code (100 atoms): 806 s on 16 vCPUs (AMD EPYC)."]}